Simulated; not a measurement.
{"formula": "TlBaUBr6", "space_group": "P-31c", "property": "effective masses", "method": {"name": "r²SCAN+U without spin–orbit coupling or phonons, as the bare bands' conductivity masses, averaged over each edge's carriers at 300 K", "program": "The DFT code and BoltzTraP2 26.3.1"}, "notes": ["A carrier's mass is the harmonic mean over directions.", "The distance to the next band is the least at one k-point, among the states within 0.1 eV of the edge.", "A density-of-states mass is that of one band with both spins which would hold as many carriers.", "The moments are held in their order, which a real crystal may have lost at 300 K. Another order, even of nearly the same energy, can halve or double a heavy mass.", "Values are capped at 50 mₑ. A heavier mass is only rough, and the interpolation's noise can make it far too light.", "These masses can depend strongly on the U, and with the same U two codes differed by a quarter in one of our tests. Real carriers in such a crystal may hop as small polarons, which are left out.", "In reality an actinide's 5f bands are much changed by spin–orbit coupling and by correlation, which are left out, so the figures for any edge that is made of them are only a rough guide.", "The remaining notes are on the crystal's structure and ground state.", "The ground state's moments on uranium are the spins alone, without the orbital moments that spin–orbit coupling brings. The real moments on uranium, and their order, may be quite different, or they may vanish.", "In our tests on UO₂, CeO₂ and CeF₃, the gap in r²SCAN+U was about 1 to 3 eV too narrow (against the measured gaps in Chen and Kaltsoyannis, J. Phys. Chem. C 126, 11426, 2022; Lukens et al., Chemical Science, 2023; and Itoh et al., Journal of Luminescence, 2009).", "With spin–orbit coupling a gap in r²SCAN+U is usually too narrow, so it needn't be nearer the real one than the gap without.", "r²SCAN+U can choose the wrong magnetic order, or give one to a crystal that really has none."], "caution": "Some of these results are doubtful; see the notes after them.", "structure": {"cell": {"a": 8.076, "c": 13.398}, "sites": [["Tl", "2b", 0, 0, 0], ["Ba", "2c", "1/3", "2/3", 0.25], ["U", "2d", "2/3", "1/3", 0.25], ["Br", "12i", 0.0282, 0.3719, 0.627]], "relaxed_in": "r²SCAN+U (U = 1 eV on uranium)", "starting_structure": "a calculated one from the Alexandria database"}, "values": {"electron_mass_mₑ": 2.8, "electron_masses_by_direction_mₑ": {"in the ab plane": 2.8, "along c": 2.7}, "electron_density_of_states_mass_mₑ": 2.8, "effective_density_of_conduction_states_at_300_K_per_cm3": 1.2e+20, "conduction_bottom_at": "M", "distance_to_the_next_conduction_band_of_its_spin_eV": 0.0, "distance_to_the_conduction_bottom_of_the_other_spin_eV": 0.31, "hole_mass_mₑ": "over 50", "hole_masses_by_direction_mₑ": {"in the ab plane": "over 50", "along c": "over 50"}, "hole_density_of_states_mass_mₑ": 27, "effective_density_of_valence_states_at_300_K_per_cm3": 3.5e+21, "valence_top_at": "M", "distance_to_the_next_valence_band_of_its_spin_eV": 0.0, "distance_to_the_valence_top_of_the_other_spin_eV": 1.9}, "ground_state": {"method": "r²SCAN+U", "program": "dft", "energy_above_hull_meV_per_atom": 64, "magnetic_order": "ferromagnetic", "kind_of_order_is_decided_in_this_method": false}, "notes_on_the_results": {"notes": ["Holes, whose edge lies at M: 230 mₑ in the ab plane and 160 along c, with a harmonic mean of 200. Their density-of-states mass, that of one band with both spins which would hold as many carriers as all their valleys do, is 27.1 mₑ. Two bands of one spin meet at the edge, to within 5 meV. The other spin's edge lies about 1.90 eV lower.", "The remaining notes are on the crystal's structure and ground state.", "The magnetic order is undecided, since the lowest states are too close to rank with confidence. The spins lie 8.1 Å or more apart and hardly couple, so they would be paramagnetic at all but the lowest temperatures.", "The gap depends on the order: in r²SCAN+U and on the same k-points, another state, with opposed spins and no net moment, has a gap that is 0.09 eV wider."], "on_the_method": {"known_error": "We have no test on magnets or on bands as narrow as its holes', whose masses depend strongly on the functional and the U, and whose real carriers often hop as small polarons."}}, "run_times": {"this_property": ["r²SCAN+U single point with band energies, 6 runs (18 atoms, 75 k-points, spin-polarised): from 43 s (bands at 1 k-point) to 6.6 min (bands at 320 k-points) on 16 vCPUs (Intel Xeon), summing to 18 min.", "BoltzTraP2, band interpolation and Boltzmann transport (18 atoms, 21 bands, 184 irreducible k-points): 7 s on 4 vCPUs (AMD EPYC).", "Together these used 4.7 vCPU-hours."]}}